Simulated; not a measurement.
{"formula": "Sc(H2PO4)3", "space_group": "R3c", "property": "Seebeck coefficient against doping and temperature", "of": {"carriers": "electrons"}, "method": {"name": "Boltzmann equation at a constant relaxation time, on r²SCAN's bands with spin–orbit coupling", "program": "The DFT code and BoltzTraP2 26.3.1", "known_error": "In our only tests with gaps over 1 eV in r²SCAN, on three oxides and TiCoSb, whose gaps reach 2.2 eV, it fell short of all 14 measured coefficients, typically by a third. Our checks add no k-points between the lines that a note describes, so a value can occasionally be off by several times what they show, above all where many bands cross near an edge, as in a supercell."}, "notes": ["Each mass is that of one parabolic band with as many electrons and the same conductivity or Seebeck coefficient.", "The values without an axis are for grains of all orientations side by side.", "While one sign of carrier conducts, the coefficient depends on how the relaxation time changes with energy, and not on its length. The second set of values has scattering in proportion to the density of states, which in doped crystals missed measurements by more, nearly always falling short, and sometimes had the wrong sign.", "Doping only moves the Fermi level in the static crystal's bands, which is crude at 10²¹ per cm³. Phonon drag and polarons are left out, and whether the crystal can be so doped or so heated isn't calculated.", "The remaining notes are on the crystal's structure and ground state.", "The gap in r²SCAN is typically 20 to 30% too narrow, by our tests."], "caution": "Some of these results are doubtful; see the notes after them.", "values": {"net_doping_per_cm3": [1e+18, 1e+19, 1e+20, 1e+21], "seebeck_coefficient_microvolt_per_K": {"300 K": [-767, -568, -370, -174], "600 K": [-817, -619, -420, -221], "900 K": [-851, -652, -454, -255]}, "seebeck_coefficient_with_scattering_by_density_of_states_microvolt_per_K": {"300 K": [-612, -414, -219, null], "600 K": [-779, -581, -385, -211], "900 K": [-968, -769, -573, -396]}, "seebeck_coefficient_by_axis_microvolt_per_K": {"a": {"300 K": [-768, -570, -372, -176], "600 K": [-820, -621, -423, -223], "900 K": [-853, -655, -456, -258]}, "c": {"300 K": [-765, -566, -368, -170], "600 K": [-814, -615, -417, -217], "900 K": [-847, -648, -450, -251]}}, "conductivity_over_relaxation_time_1e18_per_ohm_m_s": {"300 K": [0.0038, 0.038, 0.38, 3.3], "600 K": [0.002, 0.02, 0.2, 1.8], "900 K": [0.0013, 0.013, 0.13, 1.2]}, "conductivity_over_relaxation_time_by_axis_1e18_per_ohm_m_s": {"a": {"300 K": [0.0034, 0.034, 0.33, 2.9], "600 K": [0.0018, 0.018, 0.18, 1.6], "900 K": [0.0012, 0.012, 0.12, 1.1]}, "c": {"300 K": [0.0048, 0.048, 0.47, 4.1], "600 K": [0.0024, 0.024, 0.24, 2.2], "900 K": [0.0016, 0.016, 0.16, 1.5]}}, "fermi_level_above_the_conduction_band_bottom_eV": {"300 K": [-0.16, -0.1, -0.04, 0.02], "600 K": [-0.4, -0.28, -0.16, -0.04], "900 K": [-0.65, -0.47, -0.29, -0.11]}, "conductivity_mass_in_electron_masses": {"300 K": [7.3, 7.3, 7.5, 8.5], "600 K": [14, 14, 14, 15], "900 K": [21, 21, 21, 23]}, "seebeck_mass_in_electron_masses": {"300 K": [8.3, 8.3, 8.2, 7.6], "600 K": [6.1, 6.1, 6.1, 5.7], "900 K": [5.3, 5.3, 5.3, 5.1]}, "highest_power_factor_over_relaxation_time_1e10_W_per_m_K2_s": {"300 K": 10, "600 K": 8.9, "900 K": 8.1}, "doping_at_that_power_factor_per_cm3": {"300 K": 8e+20, "600 K": 1e+21, "900 K": 1e+21}, "seebeck_coefficient_at_that_power_factor_microvolt_per_K": {"300 K": -190, "600 K": -221, "900 K": -255}, "gap_of_these_bands_eV": 6.15}, "structure": {"cell": {"a": 8.3, "c": 26.02}, "sites": [["Sc", "6a", 0, 0, -0.0006], ["H", "18b", -0.0162, 0.4967, 0.019], ["H", "18b", 0.0526, 0.2615, 0.7622], ["P", "18b", 0.0105, 0.3314, 0.5836], ["O", "18b", 0.0327, 0.5022, 0.9498], ["O", "18b", 0.0541, 0.2285, 0.544], ["O", "18b", 0.1604, 0.4371, 0.622], ["O", "18b", 0.1798, 0.3813, 0.8889]], "relaxed_in": "r²SCAN", "starting_structure": "a calculated one from the Materials Project"}, "ground_state": {"method": "r²SCAN", "program": "dft", "energy_above_hull_meV_per_atom": 0, "magnetic_order": "none"}, "notes_on_the_results": {"notes": ["The electrons are so heavy that they may hop rather than move in bands, which the calculation assumes.", "The bands have a gap of 6.15 eV, against a gap of 6.15 eV without spin–orbit coupling.", "Within 0.3 eV of their bottom, the conduction bands have minima at Γ (one valley), at Γ (one valley, shared by 2 bands, 0.02 eV higher), at Γ (one valley, 0.05 eV higher), at the zone-boundary point k = (0.5, 0, 0.5) (3 valleys, 0.17 eV higher) and further off at other points. Here k is in the reciprocal axes of the conventional cell. Valleys with a barrier of under 15 meV between them count as one. Where two bands cross, the interpolation can make the crossing look like a valley.", "The sums count the calculated bands' states within 1.2 eV of the band edges, with BoltzTraP2's limit on the Fermi function's argument (fd._FD_XMAX) set to 60. For the second set, our script finds the mean squared velocity at each energy in bins of 0.005 meV, on up to eight randomly shifted k-meshes.", "BoltzTraP2 interpolated the bands from 103 k-points that symmetry leaves distinct, and misses further points near the edges by about 1 meV. The crystal's lattice planes lie up to 8.7 Å apart, so each k-point near a band edge was put on a line of 12 across the zone, at right angles to those planes. As a check, the sums were repeated with lines of half as many, and with a Fourier series that is smoother from one line to the next, each time with other random shifts. That changes the given tables of Seebeck coefficients and conductivities by 3% or less, with a coefficient's size taken as at least 86 μV/K and at most 500. Any that it changes by over 5%, or doesn't give, is null, as is an axis's coefficient wherever its conductivity is. So is any mass or power factor that rests on one, or itself changes by over 10%, or whose best doping isn't settled.", "The highest power factor is sought among the dopings of 10¹⁷ to 10²¹ per cm³ that give the coefficient the carriers' own sign, and leave the Fermi level within 0.5 eV of the gap. At 600 and 900 K it is still rising at one of those limits."]}, "run_times": {"this_property": ["r²SCAN+SOC single point with band energies, 2 runs (44 atoms, 25 k-points): 71 s (bands at 16 k-points) and 2.7 min (bands at 40 k-points) on 16 vCPUs (Intel Xeon).", "r²SCAN+SOC single point with band energies (44 atoms, 25 k-points, bands at 81 k-points): 3.6 min on 16 vCPUs (Intel Xeon).", "BoltzTraP2, band interpolation and Boltzmann transport, 3 runs (44 atoms, 50 bands): from 31 s to 56 s (both of those: 103 irreducible k-points) on 4 vCPUs (AMD EPYC), summing to 2.3 min.", "BoltzTraP2, band interpolation and search for valleys (44 atoms, 50 bands, 28 irreducible k-points): 4 s on 4 vCPUs (AMD EPYC).", "Together these used 2.2 vCPU-hours."]}}